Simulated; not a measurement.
{"formula": "Ba2Mg3In4Al", "space_group": "P-4m2", "property": "plasma frequency and Fermi velocity", "method": {"name": "r²SCAN", "program": "The DFT code and BoltzTraP2 26.3.1", "known_error": "In our tests on 28 metals, its plasma frequencies missed the measured ones by 13% in the median and were mostly too high, most of all in the magnets Fe and FeSn, at 1.7 and 2.6 times the measured."}, "notes": ["BoltzTraP2 interpolated the bands from 480 irreducible k-points. The sums over the Fermi surface are at 300 K, without spin–orbit coupling. The plasma frequency is Drude's, unscreened. All electrons are taken to have one mean free path λ, which isn't calculated. Correlations that make electrons heavier are left out."], "structure": {"cell": {"a": 4.791, "c": 12.495}, "sites": [["Ba", "2g", 0, 0.5, 0.2427], ["Mg", "1a", 0, 0, 0], ["Mg", "2g", 0, 0.5, 0.6379], ["In", "1c", 0.5, 0.5, 0.5], ["In", "1d", 0, 0, 0.5], ["In", "2g", 0, 0.5, 0.8691], ["Al", "1b", 0.5, 0.5, 0]], "relaxed_in": "r²SCAN", "starting_structure": "a calculated one from the Alexandria database"}, "values": {"plasma_frequency_eV": 4.11, "rms_fermi_velocity_1e5_m_per_s": 6.97, "resistivity_times_mean_free_path_1e-16_ohm_m2": 21.7, "lowest_plasma_frequency_eV": 2.41, "highest_plasma_frequency_eV": 4.74, "resistivity_times_mean_free_path_along_best_axis_1e-16_ohm_m2": 16.8, "resistivity_times_mean_free_path_along_worst_axis_1e-16_ohm_m2": 53.0}, "ground_state": {"method": "r²SCAN", "program": "dft", "energy_above_hull_meV_per_atom": 43, "magnetic_order": "none"}, "notes_on_the_results": {"notes": ["The plasma frequency is 4.74 eV in the ab plane and 2.41 along c, with a root mean square of 4.11. On their own k-mesh, these sums have 0.38 states per eV and atom at the Fermi level.", "The resistivity times λ is 16.8 × 10⁻¹⁶ Ω m² in the ab plane and 53.0 along c, with a harmonic mean of 21.7."]}, "run_times": {"this_property": ["r²SCAN single point with band energies (10 atoms, 144 k-points, bands at 40 k-points): 18 s on 4 vCPUs (AMD EPYC).", "r²SCAN single point with band energies, 6 runs (10 atoms, 144 k-points): from 12 s (bands at 84 k-points) to 46 s (bands at 320 k-points) on 16 vCPUs (AMD EPYC), summing to 2.7 min.", "BoltzTraP2, band interpolation and Boltzmann transport, 4 runs (10 atoms, 5 bands): from 4 s (40 irreducible k-points) to 6 s (480 irreducible k-points) on 4 vCPUs (Intel Xeon), summing to 20 s.", "Together these used 46 vCPU-minutes."]}}